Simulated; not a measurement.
{"formula": "VNi4Ru", "space_group": "Cmcm", "property": "Bader charges", "method": {"name": "r²SCAN, with Bader's analysis of the density", "program": "our DFT code", "known_error": "In our tests on over 100 crystals, our DFT code's and VASP's mean charges of an element differed by 0.01 e in the median, and by about 0.3 e at most, in perchlorates, where our DFT code's match a calculation with all the electrons."}, "notes": ["A Bader charge is not an oxidation state: in a salt it's usually smaller, and in an alloy it also counts how the atoms share the space.", "Our own script averages the atoms' charges, and gives any maximum of the density on a bond between two like atoms of a non-metal or metalloid to those atoms.", "Electrons between the atoms, as in an electride, count as an atom's unless the density has a maximum there."], "structure": {"cell": {"a": 4.856, "b": 13.905, "c": 4.008}, "sites": [["V", "4c", 0, 0.1238, 0.25], ["Ni", "8g", 0.2485, 0.4586, 0.25], ["Ni", "8g", 0.2501, 0.7921, 0.25], ["Ru", "4c", 0, 0.6259, 0.25]], "relaxed_in": "r²SCAN", "starting_structure": "a calculated one from the Alexandria database"}, "values": {"mean_charges_e": {"V": 1.19, "Ni": -0.22, "Ru": -0.31}, "mean_basin_volumes_Å3": {"V": 9.1, "Ni": 11.0, "Ru": 14.5}}, "ground_state": {"method": "r²SCAN", "program": "our DFT code", "energy_above_hull_meV_per_atom": 63, "magnetic_order": "none"}, "run_times": {"this_property": ["Our DFT code, r²SCAN single point with Bader charges (12 atoms, 660 k-points): 70 s on 4 vCPUs (AMD EPYC)."]}}